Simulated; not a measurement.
{"formula": "Cr7C3", "space_group": "Pnma", "property": "a calculation that gave no result", "of": {"calculation": "a slab", "settings": {"faces": 3, "most_electrons": 2100, "hybrid_electrons": 1200, "states": true, "thickness": 12, "hybrid": false}, "face": "(0 1 0)", "cut": "1 of 2"}, "method": {"name": "a slab, for the crystal as relaxed in r²SCAN", "program": "dft"}, "notes": ["The remaining notes are on the crystal's structure and ground state.", "r²SCAN puts the magnetic metals Cr, Fe and Co too low in energy beside many of their compounds, so one that has been made can seem unstable, most of all where that element is among its competing phases.", "r²SCAN can give a metal moments that are too large, or that the real one lacks, and can choose the wrong order."], "structure": {"cell": {"a": 4.501, "b": 6.944, "c": 11.961}, "sites": [["Cr", "4c", 0.0566, 0.25, 0.1235], ["Cr", "4c", 0.2561, 0.25, 0.7027], ["Cr", "4c", 0.2704, 0.25, 0.9141], ["Cr", "8d", 0.0485, 0.0642, 0.3103], ["Cr", "8d", 0.2527, 0.0665, 0.5171], ["C", "4c", 0.4584, 0.25, 0.063], ["C", "8d", 0.035, 0.0319, 0.8486]], "relaxed_in": "r²SCAN", "starting_structure": "a measured one from the Crystallography Open Database"}, "ground_state": {"method": "r²SCAN", "program": "dft", "energy_above_hull_meV_per_atom": 77, "magnetic_order": "antiferromagnetic"}, "notes_on_the_results": {"notes": ["The slab of (0 1 0) gave no values. A run needed more time or memory than it was given."]}, "run_times": {"this_calculation": ["The learned potential PET-OMat, first guess at the structure, which DFT may not use (40 atoms): 13 s on 4 vCPUs (AMD EPYC).", "The learned potential PET-OMat, screening and relaxations of candidate slabs, 6 runs: from 14 s (at most 96 atoms) to 5.1 min (at most 127 atoms, 7 faces) on 16 vCPUs (AMD EPYC), summing to 14 min.", "r²SCAN relaxation in a fixed cell, with its SCF unconverged, 2 runs (120 atoms, 24 k-points, spin-polarised, cell with vacuum): 2.4 to 4.3 h each on 32 vCPUs (AMD EPYC).", "r²SCAN relaxation in a fixed cell, with its SCF unconverged, 5 runs (spin-polarised, cell with vacuum): from 28 min (40 atoms, 48 k-points) to 4.4 h (80 atoms, 32 k-points) on 16 vCPUs (AMD EPYC), summing to 14 h.", "r²SCAN relaxation in a fixed cell, out of memory, 3 runs (spin-polarised, cell with vacuum): from 9 s (120 atoms, 24 k-points) to 11 s (80 atoms, 32 k-points) on 32 vCPUs (AMD EPYC), summing to 29 s.", "r²SCAN relaxation in a fixed cell (40 atoms, 48 k-points, spin-polarised, cell with vacuum, 12 steps): 3.3 h on 32 vCPUs (AMD EPYC).", "r²SCAN single point, 2 runs (40 atoms, spin-polarised): 4.6 min (96 k-points, cell with vacuum) and 17 min (576 k-points) on 16 vCPUs (AMD EPYC).", "Together these used 556 vCPU-hours."]}}